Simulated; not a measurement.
{"formula": "Y3GaO6", "space_group": "Cmc2_1", "property": "orbital make-up of the electronic states", "method": {"name": "r²SCAN, with Löwdin's projections of the states", "program": "our DFT code", "known_error": "In our tests on 61 crystals, our DFT code and VASP agreed within 0.05 eV on a centre and 1 point on a share nine times in ten, but another choice of orbitals often changes a share by 10 to 60% of itself, and typically moves a centre by 0.1 eV, or by 0.3 for an early metal's d and 0.7 for a metal's p."}, "notes": ["Our DFT code projects the states on free atoms' orbitals, made orthogonal by Löwdin's method, and our own script averages over energy, so counts and shares are approximate.", "A shell's centre is the mean energy of the middle 80% of its filled states, over all its element's atoms, and its marks are the means around their 10% and 90% points. Its count includes its share of the bonds, so a formally empty shell has one too.", "What a shell has below the lowest energy that is counted, as in the 2s bands of N, O and F, is left out, so its count can be short.", "Energies are from the valence-band top, and states are counted down to −12 eV, or −17 for Ga 4s. A shell may have gaps between its marks, so its centre is a mean and needn't be a level. Weight in a distant band can pull a mark far out, and the centre too.", "The shares of the highest filled and the lowest empty state are means over any states that are degenerate with them. Those within 0.3 eV can differ, since a flatter band nearby can outweigh that state.", "The d shell of Y is wide enough to take in part of the neighbours' states, so its weight in the filled states can be too high.", "The remaining notes are on the crystal's structure and ground state.", "The gap in r²SCAN is typically 20 to 30% too narrow, by our tests."], "caution": "Some of these results are doubtful; see the notes after them.", "structure": {"cell": {"a": 8.845, "b": 11.095, "c": 5.403}, "sites": [["Y", "4a", 0, 0.1023, 0], ["Y", "8b", 0.1933, 0.3946, 0.0467], ["Ga", "4a", 0, 0.3068, 0.5786], ["O", "4a", 0, 0.2849, 0.2421], ["O", "4a", 0, 0.4601, 0.7219], ["O", "8b", 0.1575, 0.2361, 0.7565], ["O", "8b", 0.1604, 0.0167, 0.2742]], "relaxed_in": "r²SCAN", "starting_structure": "a calculated one from the Materials Project"}, "values": {"filled_shells": {"Y 4d": {"electrons_per_atom": 1.2, "centre_eV": -2.24, "lower_mark_eV": -3.7, "upper_mark_eV": -0.9}, "Ga 4s": {"electrons_per_atom": 0.5, "centre_eV": -5.12, "lower_mark_eV": -6.3, "upper_mark_eV": -3.8}, "Ga 4p": {"electrons_per_atom": 0.8, "centre_eV": -3.02, "lower_mark_eV": -3.8, "upper_mark_eV": -1.6}, "O 2p": {"electrons_per_atom": 4.9, "centre_eV": -1.72, "lower_mark_eV": -3.5, "upper_mark_eV": -0.5}}, "shares_within_0.3_eV_of_the_valence_band_top_percent": {"O 2p": 94, "Y 4d": 4, "the rest": 2}, "shares_within_0.3_eV_of_the_conduction_band_bottom_percent": {"Ga 4s": 17, "O 2p": 14, "Y 4d": 6, "Ga 4p": 3, "the rest": 61}, "shares_of_the_highest_filled_state_percent": {"O 2p": 95, "Y 4d": 3, "the rest": 2}, "shares_of_the_lowest_empty_state_percent": {"Ga 4s": 16, "O 2p": 11, "Y 4d": 4, "Ga 4p": 2, "the rest": 67}}, "ground_state": {"method": "r²SCAN", "program": "our DFT code", "energy_above_hull_meV_per_atom": 1, "magnetic_order": "none"}, "notes_on_the_results": {"notes": ["The rest of the states lies in shells that aren't named, such as most elements' outer s, or in no orbital, as between the atoms. At the conduction-band bottom it is so large that the named shells are a poor description. Most metals' empty p shells aren't projected on, so their neighbours' counts and shares take in part of that weight."]}, "run_times": {"this_property": ["Our DFT code, r²SCAN single point with density of states (20 atoms, 80 k-points, 640-point k-mesh for the density of states): 59 s on 16 vCPUs (Intel Xeon)."]}}